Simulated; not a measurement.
{"material": "Nb(110) on LaOCl(001) (matlockite structure)", "family": "metal films on oxides and halides", "design": {"metal": "Nb(110)", "substrate": "LaOCl(001)"}, "interface": "Nb(110) on LaOCl(001) (matlockite structure)", "metal_structure": "bcc", "model": "A clean film on a clean face, at 0 K. It is strained to a common cell with at least six of its atoms to a layer, and never to a smaller one or a multiple of that, even where the two lattices match, so it usually meets the face at many different sites. The work of adhesion is the work to part them, or twice the metal's surface energy if that is less. The contact angle follows from it by the Young–Dupré equation.", "method": "r²SCAN+rVV10 with PAW at 450 eV, in the DFT code. The learned potential PET-MAD searched for the face's reconstruction and the film's placing, and DFT relaxed the lowest that it found, with the ceramic's lower half held and the film's outer layers rigid. There is no dipole correction. Each material's crystal and surface energy, and an insulator's band edges, were calculated once beforehand, and aren't among this design's timed runs.", "check_against_measurements": {"summary": "The work of adhesion was compared with published wetting, mostly read at second hand (Harding 1970, Ogino 1973, Li 1992, Gladkikh 2015, and others). Nearly all is of liquid drops, whose works were divided by 0.78, the median ratio of the liquids' measured tensions to the calculated surface energies. On 46 pairs, changes were 0.73 J/m² off, against 0.84 for predicting none, but changes of substrate alone were no better than predicting none, and Fe, Co and Ni on silica came out about 1 J/m² too low. So the least change is supported only for a change of metal. A single contact angle, fitted to all pairs, does better, at 0.60. Pairs that reacted in the laboratory were left out, though some are allowed here, such as Ti on MgO. The angle was not scored, and the height and the barrier are unchecked. Three pairs that were found later, on Y₂O₃ and BaTiO₃, were missed by 0.4 to 0.6 J/m², and leave those figures nearly as they are. Only 16 of the listed crystals were compared, so the rest are unchecked, as are films of Sb, Bi and compounds.", "properties": {"work of adhesion": {"bar": "missed, with an error in a change of 0.73 J/m² where at most 0.45 was allowed, and 73% of signs right where 80% were needed", "least_change_taken_as_resolved": "0.8 J/m²"}}, "failed": {"a work of adhesion's change between two substrates": "an error in a change of 0.68 J/m², against a bar of 0.45 and 0.60 for predicting no change"}}, "work_of_adhesion_J_per_m2": 0.71, "work_to_part_J_per_m2": 0.71, "work_to_part_before_sides_relax_J_per_m2": 0.85, "work_to_part_by_PET_MAD_J_per_m2": 0.43, "contact_angle_degrees": 136, "metal_surface_energy_J_per_m2": 2.48, "ceramic_surface_energy_mean_of_both_faces_J_per_m2": 0.38, "first_layer_above_highest_ceramic_atom_angstrom": 2.04, "first_layer_to_nearest_ceramic_atom": {"Nb–Cl": {"least_angstrom": 2.58, "mean_angstrom": 2.74}, "Nb–La": {"least_angstrom": 3.83, "mean_angstrom": 4.06}, "Nb–O": {"least_angstrom": 4.87, "mean_angstrom": 5.03}}, "in_the_top_angstrom_of_a_cell_of_the_bare_face": "1 Cl", "area_angstrom2": 67.3, "film_principal_strains": [0.0162, -0.0419], "angle_as_laid_between_film_shortest_in_plane_bond_and_face_shortest_repeat_degrees": 0.0, "k_mesh": [3, 3, 1], "electron_barrier_with_HSE06_edges_eV": 1.24, "ceramic_HSE06_gap_on_its_mesh_eV": 5.64, "barrier_range_over_the_middle_atoms_eV": 0.15, "barrier_definition": "The bulk's HSE06 conduction edge, lined up on the electrostatic potential at the slab's middle atoms, less the slab's r²SCAN+rVV10 Fermi level. The range is the span of those atoms' line-ups. That span is between single sites of a thin, relaxed slab, and isn't the mean's error. In 173 test designs the innermost atoms alone moved the mean by at most about 0.25 eV.", "bulk_HSE06_and_r2SCAN_edges_seconds_on_16_CPUs": 13, "crystals": ["LaOCl is indexed in P4/nmm, with a = 4.102 Å, c = 6.897 Å, as DFT relaxed it. It started from the Crystallography Open Database's entry 2101549, which PET-MAD relaxed first."], "structure_relaxed_by_PET_MAD": {"cell_angstrom": [[8.203, 0.0, 0.0], [0.0, 8.203, 0.0], [0.0, 0.0, 32.511]], "elements": ["Cl", "Cl", "Cl", "Cl", "La", "La", "La", "La", "O", "O", "O", "O", "O", "O", "O", "O", "La", "La", "La", "La", "Cl", "Cl", "Cl", "Cl", "Cl", "Cl", "Cl", "Cl", "La", "La", "La", "La", "O", "O", "O", "O", "O", "O", "O", "O", "La", "La", "La", "La", "Cl", "Cl", "Cl", "Cl", "Nb", "Nb", "Nb", "Nb", "Nb", "Nb", "Nb", "Nb", "Nb", "Nb", "Nb", "Nb", "Nb", "Nb", "Nb", "Nb", "Nb", "Nb", "Nb", "Nb", "Nb", "Nb", "Nb", "Nb", "Nb", "Nb", "Nb", "Nb", "Nb", "Nb", "Nb", "Nb", "Nb", "Nb", "Nb", "Nb"], "positions_angstrom": [[2.05, 8.202, 5.5], [2.05, 4.1, 5.5], [6.151, 8.202, 5.5], [6.151, 4.1, 5.5], [8.202, 2.05, 6.896], [8.202, 6.151, 6.896], [4.1, 2.05, 6.896], [4.1, 6.151, 6.896], [8.201, 8.202, 8.108], [8.201, 4.1, 8.108], [4.1, 8.202, 8.108], [4.1, 4.1, 8.108], [2.049, 2.05, 8.108], [2.049, 6.151, 8.108], [6.15, 2.05, 8.108], [6.15, 6.151, 8.108], [2.049, 8.202, 9.319], [2.049, 4.1, 9.319], [6.151, 8.202, 9.319], [6.151, 4.1, 9.319], [0.0, 2.051, 10.651], [0.0, 6.152, 10.651], [4.102, 2.051, 10.651], [4.102, 6.152, 10.651], [2.06, -0.01, 12.525], [2.048, 4.102, 12.524], [6.178, 0.001, 12.526], [6.189, 4.095, 12.523], [8.241, 2.024, 13.818], [8.221, 6.167, 13.819], [4.123, 2.048, 13.789], [4.137, 6.142, 13.786], [8.235, 8.198, 15.14], [8.236, 4.096, 15.098], [4.134, 8.194, 15.058], [4.133, 4.096, 14.994], [2.078, 2.03, 15.052], [2.069, 6.154, 15.068], [6.202, 2.035, 15.068], [6.189, 6.159, 15.056], [2.128, 8.177, 16.262], [2.088, 4.102, 16.22], [6.137, 8.218, 16.265], [6.18, 4.09, 16.22], [8.637, 1.95, 17.923], [7.898, 6.255, 17.901], [4.101, 2.224, 17.472], [4.173, 5.942, 17.506], [9.625, 5.989, 19.858], [6.83, 4.873, 20.01], [12.381, 4.127, 19.72], [9.726, 8.696, 19.981], [6.838, 7.745, 19.973], [12.35, 6.903, 19.837], [9.73, 3.366, 20.015], [6.92, 10.448, 19.866], [12.422, 9.547, 19.82], [11.067, 5.034, 22.25], [8.291, 4.11, 22.27], [5.517, 3.188, 22.254], [11.034, 7.76, 22.287], [8.295, 6.845, 22.248], [5.543, 5.915, 22.258], [11.043, 10.512, 22.26], [8.288, 9.577, 22.251], [5.55, 8.666, 22.286], [9.667, 5.929, 24.681], [6.932, 5.018, 24.681], [12.401, 4.106, 24.681], [9.667, 8.663, 24.681], [6.932, 7.752, 24.681], [12.401, 6.84, 24.681], [9.667, 3.195, 24.681], [6.932, 10.486, 24.681], [12.401, 9.575, 24.681], [11.034, 5.018, 27.011], [8.3, 4.106, 27.011], [5.565, 3.195, 27.011], [11.034, 7.752, 27.011], [8.3, 6.84, 27.011], [5.565, 5.929, 27.011], [11.034, 10.486, 27.011], [8.3, 9.575, 27.011], [5.565, 8.663, 27.011]]}, "structure_relaxed_by_DFT": {"cell_angstrom": [[8.203, 0.0, 0.0], [0.0, 8.203, 0.0], [0.0, 0.0, 32.511]], "elements": ["Cl", "Cl", "Cl", "Cl", "La", "La", "La", "La", "O", "O", "O", "O", "O", "O", "O", "O", "La", "La", "La", "La", "Cl", "Cl", "Cl", "Cl", "Cl", "Cl", "Cl", "Cl", "La", "La", "La", "La", "O", "O", "O", "O", "O", "O", "O", "O", "La", "La", "La", "La", "Cl", "Cl", "Cl", "Cl", "Nb", "Nb", "Nb", "Nb", "Nb", "Nb", "Nb", "Nb", "Nb", "Nb", "Nb", "Nb", "Nb", "Nb", "Nb", "Nb", "Nb", "Nb", "Nb", "Nb", "Nb", "Nb", "Nb", "Nb", "Nb", "Nb", "Nb", "Nb", "Nb", "Nb", "Nb", "Nb", "Nb", "Nb", "Nb", "Nb"], "positions_angstrom": [[2.05, 8.202, 5.5], [2.05, 4.1, 5.5], [6.151, 8.202, 5.5], [6.151, 4.1, 5.5], [8.202, 2.05, 6.896], [8.202, 6.151, 6.896], [4.1, 2.05, 6.896], [4.1, 6.151, 6.896], [8.201, 8.202, 8.108], [8.201, 4.1, 8.108], [4.1, 8.202, 8.108], [4.1, 4.1, 8.108], [2.049, 2.05, 8.108], [2.049, 6.151, 8.108], [6.15, 2.05, 8.108], [6.15, 6.151, 8.108], [2.049, 8.202, 9.319], [2.049, 4.1, 9.319], [6.151, 8.202, 9.319], [6.151, 4.1, 9.319], [0.0, 2.051, 10.651], [0.0, 6.152, 10.651], [4.102, 2.051, 10.651], [4.102, 6.152, 10.651], [2.052, -0.014, 12.477], [2.047, 4.096, 12.477], [6.176, -0.004, 12.478], [6.181, 4.09, 12.478], [8.229, 2.032, 13.811], [8.221, 6.143, 13.812], [4.122, 2.04, 13.79], [4.124, 6.133, 13.785], [8.225, 8.19, 15.076], [8.226, 4.086, 15.089], [4.124, 8.183, 14.991], [4.124, 4.088, 14.969], [2.061, 2.029, 15.0], [2.048, 6.135, 15.031], [6.202, 2.038, 15.034], [6.188, 6.144, 15.002], [2.104, 8.172, 16.23], [2.088, 4.083, 16.234], [6.144, 8.197, 16.23], [6.165, 4.091, 16.232], [8.562, 1.919, 17.872], [7.975, 6.281, 17.843], [4.096, 2.11, 17.374], [4.163, 6.051, 17.399], [9.653, 5.946, 19.89], [6.887, 4.956, 19.969], [12.369, 4.134, 19.842], [9.682, 8.678, 19.995], [6.866, 7.771, 19.971], [12.378, 6.888, 19.846], [9.656, 3.3, 19.985], [6.888, 10.511, 19.89], [12.385, 9.586, 19.844], [11.059, 5.064, 22.254], [8.278, 4.128, 22.26], [5.498, 3.19, 22.253], [11.038, 7.771, 22.269], [8.294, 6.86, 22.242], [5.545, 5.939, 22.233], [11.018, 10.516, 22.238], [8.269, 9.594, 22.246], [5.538, 8.686, 22.266], [9.656, 5.947, 24.623], [6.921, 5.036, 24.623], [12.39, 4.124, 24.623], [9.656, 8.682, 24.623], [6.921, 7.77, 24.623], [12.39, 6.859, 24.623], [9.656, 3.213, 24.623], [6.921, 10.505, 24.623], [12.39, 9.593, 24.623], [11.023, 5.036, 26.953], [8.289, 4.124, 26.953], [5.554, 3.213, 26.953], [11.023, 7.77, 26.953], [8.289, 6.859, 26.953], [5.554, 5.947, 26.953], [11.023, 10.505, 26.953], [8.289, 9.593, 26.953], [5.554, 8.682, 26.953]]}, "notes_on_the_results": {"warnings": ["The ceramic's highest atom, from which the height is taken, is one Cl that stands 0.26 Å higher than the top of the bare face. It needn't have risen alone."]}, "run_times": ["search of a film's placings with PET-MAD (84 atoms): 39 s on 16 vCPUs (AMD EPYC).", "r²SCAN+rVV10 relaxation of a slab, 5 runs (36 to 84 atoms): 25 to 249 s each on 16 vCPUs (AMD EPYC, Intel Xeon).", "r²SCAN+rVV10 levels of a slab (84 atoms): 90 s on 16 vCPUs (Intel Xeon)."]}